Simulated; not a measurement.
{"formula": "Ca3Be6(B3O10)(BO3)2F", "space_group": "P6_3/m", "property": "relaxed structure and formation energy", "method": {"name": "r²SCAN", "program": "dft", "known_error": "On oxides and halides in our tests, it missed measured formation enthalpies by 0.07 eV per atom and volumes by 1% on average. Its competing phases and elements may have used any of our builds. Put on one zero, their energies agreed within 0.13 meV per atom in nine of ten, but about one magnetic run in fifty ended in another state."}, "notes": ["A learned potential took the relaxation's first steps, and DFT finished it. No distortion of lower symmetry was looked for, except any that an order of spins or orbitals brings, so the crystal may be unstable against one.", "The hull is built from a list of measured and predicted phases of these elements, in the same method. Most of those were relaxed by a learned potential and then loosely by DFT, which in a few left the potential's cell as it was.", "A label such as B1 counts that element's sites, in the structure's order.", "Our list of phases has no other structure of this formula, so none was compared.", "The gap in r²SCAN is typically 20 to 30% too narrow, by our tests."], "structure": {"cell": {"a": 8.964, "c": 7.74}, "sites": [["Ca", "6h", 0.0476, 0.5106, 0.25], ["Be", "12i", 0.1438, 0.8207, 0.5714], ["B", "4f", "1/3", "2/3", 0.5551], ["B", "6h", 0.0883, 0.8914, 0.25], ["O", "2a", 0, 0, 0.25], ["O", "6h", 0.2886, 0.2336, 0.25], ["O", "12i", 0.0645, 0.2666, 0.0999], ["O", "12i", 0.1757, 0.6584, 0.5566], ["F", "2c", "1/3", "2/3", 0.25]], "relaxed_in": "r²SCAN", "before_relaxation": {"source": "a measured one from the Crystallography Open Database", "space_group": "P6_3/m", "cell": {"a": 8.975, "c": 7.736}, "sites": [["Ca", "6h", 0.0483, 0.512, 0.25], ["Be", "12i", 0.1441, 0.8203, 0.571], ["B", "4f", "1/3", "2/3", 0.5531], ["B", "6h", 0.0882, 0.8919, 0.25], ["O", "2a", 0, 0, 0.25], ["O", "6h", 0.2894, 0.2335, 0.25], ["O", "12i", 0.0642, 0.267, 0.0991], ["O", "12i", 0.1754, 0.6583, 0.5557], ["F", "2c", "1/3", "2/3", 0.25]]}}, "values": {"formation_energy_eV_per_atom": -3.024, "energy_above_hull_meV_per_atom": 0, "cohesive_energy_eV_per_atom": 6.45, "band_gap_eV": 6.47, "gap_is_direct": true, "least_direct_gap_eV": 6.47, "density_g_per_cm3": 3.1, "volume_Å3_per_atom": 8.69, "magnetic_order": "none", "dimensions_of_bonding": 3, "is_polar": false, "nearest_neighbours_Å": {"B–O": 1.38, "Be–O": 1.6, "Ca–F": 2.22}, "neighbours": {"Ca": "1 F at 2.22 Å and 7 O at 2.35 to 2.68 Å", "Be": "4 O at 1.60 to 1.70 Å [BeO₄ tetrahedron, angles 105 to 114°]", "B1": "3 O at 1.38 Å", "B2": "4 O (2 at 1.46, 1 at 1.48 and 1 at 1.53 Å)", "O1": "3 B at 1.53 Å", "O2 and O3": "1 B at 1.46 to 1.48 Å, 2 Be at 1.60 to 1.70 Å and 1 Ca at 2.40 to 2.55 Å", "O4": "1 B at 1.38 Å, 1 Be at 1.62 Å and 2 Ca at 2.35 and 2.68 Å", "F": "3 Ca at 2.22 Å"}, "shortest_distances_of_other_pairs_Å": {"Be–Be": 2.75, "Ca–Be": 2.93, "Ca–Ca": 3.85}, "lowest_mixture_of_other_formulas": [{"formula": "CaBeB2O5", "space_group": "P2_1/c", "share_of_atoms": 0.726, "formation_energy_eV_per_atom": -2.946, "structure_is_from": "the Materials Project"}, {"formula": "BeO", "space_group": "P6_3mc", "share_of_atoms": 0.226, "formation_energy_eV_per_atom": -2.978, "structure_is_from": "the Materials Project"}, {"formula": "CaF2", "space_group": "Fm-3m", "share_of_atoms": 0.048, "formation_energy_eV_per_atom": -4.245, "structure_is_from": "the Materials Project"}], "energy_above_that_mixture_meV_per_atom": -8}, "measured": ["Measured at 153 K: a = 8.975 Å and c = 7.736 Å (Yao et al., Dalton Transactions, 2014; COD 7031589). The relaxed volume is 0.2% smaller. In the measured cell, the relaxed fractional coordinates put every atom within 0.02 Å of its measured place.", "Measured: volume 8.70 Å³/atom (153 K, diffraction)."], "notes_on_the_results": {"notes": ["Through its 7 O and 1 F, Ca shares edges with 2 Ca, 2 Be and 1 B, and corners with 2 Ca, 6 Be and 5 B. Through its 4 O, Be shares an edge with 1 Ca, and corners with 3 Ca, 3 Be (Be–O–Be 108 to 116°) and 4 B. Through its 3 O, B1 shares corners with 6 Ca and 3 Be. Through its 4 O, B2 shares an edge with 1 Ca, and corners with 1 Ca, 6 Be and 2 B (B–O–B 120°).", "The formation energy is relative to fcc Ca, hcp Be, α-rhombohedral B, O₂ molecules and F₂ molecules.", "The relaxed crystal is itself among the listed phases, and the Materials Project or the COD lists a sample in its space group.", "No moments survive from a start with parallel spins.", "The band gap is direct, at M. The valence bands are as high at K, to within 0.01 eV."]}, "run_times": {"relaxation_and_ground_state": ["The learned potential PET-MAD, first guess at the structure, which DFT may not use (62 atoms): 18 s on 4 vCPUs (AMD EPYC).", "r²SCAN single point, 2 runs (62 atoms): 11 s (5×5×5 k-mesh) and 12 s (3×3×3 k-mesh, spin-polarised) on 16 vCPUs (AMD EPYC).", "r²SCAN relaxation (62 atoms, 3×3×3 k-mesh, 5 steps): 11 s on 16 vCPUs (AMD EPYC).", "r²SCAN single point with band energies, 3 runs (62 atoms, 3×3×3 k-mesh): from 10 s (bands at 14 k-points) to 24 s (bands at 48 k-points) on 16 vCPUs (AMD EPYC), summing to 51 s.", "Together these used 24 vCPU-minutes."]}}